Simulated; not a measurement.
{"formula": "C8H26O4Pt2", "space_group": "P-1", "property": "orbital make-up of the electronic states", "method": {"name": "r²SCAN+rVV10, with Löwdin's projections of the states", "program": "our DFT code", "known_error": "In our tests on 61 crystals, our DFT code and VASP agreed within 0.05 eV on a centre and 1 point on a share nine times in ten, but another choice of orbitals often changes a share by 10 to 60% of itself, and typically moves a centre by 0.1 eV, or by 0.3 for an early metal's d and 0.7 for a metal's p."}, "notes": ["Our DFT code projects the states on free atoms' orbitals, made orthogonal by Löwdin's method, and our own script averages over energy, so counts and shares are approximate.", "A shell's centre is the mean energy of the middle 80% of its filled states, over all its element's atoms, and its marks are the means around their 10% and 90% points. Its count includes its share of the bonds, so a formally empty shell has one too.", "Energies are from the valence-band top, and states are counted down to −12 eV. A shell may have gaps between its marks, so its centre is a mean and needn't be a level. Weight in a distant band can pull a mark far out, and the centre too.", "The shares of the highest filled and the lowest empty state are means over any states that are degenerate with them. Those within 0.3 eV can differ, since a flatter band nearby can outweigh that state.", "The rest of the states lies in shells that aren't named, such as most elements' outer s, or in no orbital, as between the atoms. Most metals' empty p shells aren't projected on, so their neighbours' counts and shares take in part of that weight.", "These states are calculated without spin–orbit coupling, which would split Pt 5d.", "The remaining notes are on the crystal's structure and ground state.", "In a crystal of molecules, the gap in r²SCAN+rVV10 was typically 35 to 45% narrower than by G₀W₀ in our tests."], "caution": "Some of these results are doubtful; see the notes after them.", "values": {"filled_shells": {"Pt 5d": {"electrons_per_atom": 8.1, "centre_eV": -2.27, "lower_mark_eV": -6.0, "upper_mark_eV": -0.4}, "H 1s": {"electrons_per_atom": 0.7, "centre_eV": -5.17, "lower_mark_eV": -11.2, "upper_mark_eV": -1.8}, "C 2p": {"electrons_per_atom": 3.3, "centre_eV": -4.37, "lower_mark_eV": -6.5, "upper_mark_eV": -1.9}, "O 2p": {"electrons_per_atom": 4.8, "centre_eV": -3.98, "lower_mark_eV": -7.3, "upper_mark_eV": -0.8}}, "shares_within_0.3_eV_of_the_valence_band_top_percent": {"Pt 5d": 47, "O 2p": 36, "H 1s": 8, "C 2p": 6, "the rest": 2}, "shares_within_0.3_eV_of_the_conduction_band_bottom_percent": {"Pt 5d": 44, "C 2p": 21, "O 2p": 19, "H 1s": 2, "the rest": 14}, "shares_of_the_highest_filled_state_percent": {"Pt 5d": 44, "O 2p": 39, "H 1s": 8, "C 2p": 7, "the rest": 2}, "shares_of_the_lowest_empty_state_percent": {"Pt 5d": 44, "C 2p": 21, "O 2p": 16, "H 1s": 3, "the rest": 17}}, "structure": {"cell": {"a": 8.752, "b": 9.046, "c": 9.615, "alpha": 72.05, "beta": 63.39, "gamma": 81.18}, "sites": [["Pt", "2i", 0.0336, 0.0503, 0.1358], ["Pt", "2i", 0.2287, 0.2414, 0.7503], ["H", "2i", 0.0418, 0.2058, 0.516], ["H", "2i", 0.0395, 0.6759, 0.005], ["H", "2i", -0.0295, 0.3736, 0.588], ["H", "2i", 0.0784, 0.9482, 0.5636], ["H", "2i", 0.1001, 0.76, 0.6846], ["H", "2i", 0.0908, 0.5095, 0.7027], ["H", "2i", 0.1762, 0.7741, 0.3514], ["H", "2i", 0.1769, 0.3941, 0.2582], ["H", "2i", 0.1523, 0.4229, 0.0211], ["H", "2i", 0.2141, 0.0509, 0.2927], ["H", "2i", 0.246, 0.4852, 0.5112], ["H", "2i", 0.2475, 0.9082, 0.6246], ["H", "2i", 0.2969, 0.1844, 0.0967], ["H", "2i", 0.3378, 0.8186, 0.8018], ["H", "2i", 0.2848, 0.5734, 0.1647], ["H", "2i", 0.3354, -0.0189, 0.1192], ["H", "2i", 0.3041, 0.1758, 0.4807], ["H", "2i", 0.3116, 0.5357, 0.6407], ["H", "2i", 0.3851, 0.4074, 0.0967], ["H", "2i", 0.2933, 0.7984, 0.0055], ["H", "2i", 0.4145, 0.3754, 0.8242], ["H", "2i", 0.4415, 0.9395, 0.8466], ["H", "2i", 0.4641, 0.2973, 0.45], ["H", "2i", 0.4617, 0.0975, 0.5546], ["H", "2i", 0.4786, 0.1771, 0.8331], ["H", "2i", 0.4535, 0.6796, 0.3565], ["C", "2i", 0.0448, 0.7519, 0.3793], ["C", "2i", 0.1146, 0.8843, 0.6609], ["C", "2i", 0.243, 0.0697, 0.1657], ["C", "2i", 0.2205, 0.4685, 0.6371], ["C", "2i", 0.2625, 0.4692, 0.1427], ["C", "2i", 0.3217, 0.882, 0.8878], ["C", "2i", 0.3812, 0.1995, 0.5345], ["C", "2i", 0.4413, 0.2841, 0.7632], ["O", "2i", -0.0093, 0.18, 0.7567], ["O", "2i", 0.068, 0.2731, 0.9952], ["O", "2i", 0.1903, 0.5158, 0.0294], ["O", "2i", 0.1859, 0.9937, 0.9004]], "relaxed_in": "r²SCAN+rVV10", "starting_structure": "a measured one from the Crystallography Open Database"}, "ground_state": {"method": "r²SCAN+rVV10", "program": "our DFT code", "energy_above_hull_meV_per_atom": 181, "magnetic_order": "none"}, "notes_on_the_results": {"notes": ["What a shell has below the lowest energy that is counted, as in the 2s bands of N, O and F, is left out, so its count can be short. That limit may run through a band here, so the marks and centres of H 1s may depend on it.", "The remaining notes are on the crystal's structure and ground state.", "Its volume ends 5% smaller than in the measured structure from which it began. The calculation leaves out thermal and zero-point expansion."]}, "run_times": {"this_property": ["Our DFT code, r²SCAN+rVV10 single point with density of states (80 atoms, 36 k-points, 7×7×7 k-mesh for the density of states): 4.5 min on 16 vCPUs (Intel Xeon)."]}}